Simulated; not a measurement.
{"formula": "Cs2NaFeCl6", "space_group": "Fm-3m", "property": "relaxed structure and ground state", "method": {"name": "LDA", "program": "dft", "in_general": "The crystal is relaxed with density functional theory in a plane-wave PAW code, using LDA, the local density approximation, with spin. DFT starts from a learned potential's guess (PET-MAD or PET-OMat) where that lies near the starting structure, and from the starting structure too where the guess goes far. A few collinear magnetic orders are tried wherever a moment survives, and the relaxation keeps the starting symmetry unless such an order lowers it. All this is at 0 K, for perfectly ordered crystals, without zero-point energy, spin–orbit coupling, a Hubbard U or long-range dispersion forces.", "caveats": ["Its PAW files were made for PBE, and in tests two programs' LDA formation energies typically differed by 0.01 eV per atom, and by 0.02 in oxides."]}, "structure": {"cell": {"a": 10.017}, "sites": [["Cs", "8c", 0.25, 0.25, 0.25], ["Na", "4a", 0, 0, 0], ["Fe", "4b", 0.5, 0.5, 0.5], ["Cl", "24e", 0.2656, 0, 0]], "relaxed_in": "LDA", "starting_structure": "a measured one from the Crystallography Open Database", "before_relaxation": {"space_group": "Fm-3m", "cell": {"a": 10.34}, "sites": [["Cs", "8c", 0.25, 0.25, 0.25], ["Na", "4a", 0, 0, 0], ["Fe", "4b", 0.5, 0.5, 0.5], ["Cl", "24e", 0.2696, 0, 0]]}}, "values": {"volume_Å3_per_atom": 25.13, "density_g_per_cm3": 3.68, "formation_energy_eV_per_atom": -1.663, "band_gap_eV": 0.4, "least_direct_gap_eV": 0.4, "magnetic_order": "antiferromagnetic", "net_spin_moment_μB_per_formula_unit": 0.0, "largest_atomic_spin_moment_μB": 3.74}, "measured": ["Measured at 300 K: a = 10.340 Å (Wei et al., Journal of Materials Chemistry C, 2017; COD 7236989). The relaxed volume is 9.1% smaller. In the measured cell, the relaxed fractional coordinates put every atom within 0.05 Å of its measured place."], "notes_on_the_results": {"notes": ["Relaxed Cs₂NaFeCl₆: space group Fm-3m, 10 atoms in the primitive cell, 25.13 Å³ per atom, 3.68 g/cm³", "Neighbours: Cs has 12 Cl at 3.55 Å [CsCl₁₂ cuboctahedron]. Na has 6 Cl at 2.66 Å [NaCl₆ octahedron]. Fe has 6 Cl at 2.35 Å [FeCl₆ octahedron]. Cl has 1 Fe at 2.35 Å, 1 Na at 2.66 Å and 4 Cs at 3.55 Å.", "Formation energy: −1.663 eV per atom, from bcc Cs (space group Im-3m), bcc Na (space group Im-3m), hcp Fe (space group P6_3/mmc; LDA puts this form 160 meV per atom lower than bcc Fe) and Cl₂ molecules.", "Magnetism: antiferromagnetic, with no net moment. Spins are opposed in 2/3 of the Fe–Fe pairs at 7.08 Å and in none at 10.02 Å. The spins form alternating (100) layers, 5.0 Å apart. The moments within atomic spheres, whose radii are about 0.4 of each atom's shortest bond and so grow with it, are Fe ±3.74, Cl ±0.12 μB.", "This is the lowest state found from four collinear starts. On the structure relaxed from parallel spins, rougher runs with fewer k-points give the states these energies in meV per Fe, by the share of Fe–Fe pairs that are opposed: this order (2/3 at 7.08 Å), −17.3; half at 7.08 Å, −13.2; parallel, 0; no moments, +795. With the full k-points, and relaxed only where that promised a gain, this state lies 17.1 meV per Fe below parallel spins. This order promised next to none, so its structure is the one to which the parallel start relaxed. In the list, the state at +795 is a metal.", "Band gap (LDA): 0.40 eV, direct. That is in the zone of the magnetic cell, which is twice as large as the crystal's primitive cell and folds its bands."]}, "run_times": {"this_calculation": ["LDA single point, 9 runs: from 5 s (10 atoms, 4×4×4 k-mesh, light settings) to 23 s (20 atoms, 108 k-points, spin-polarised) on 4 vCPUs, summing to 97 s.", "LDA relaxation, 3 runs (10 atoms): from 8 s (6×6×6 k-mesh, 2 steps) to 13 s (4×4×4 k-mesh, spin-polarised, 5 steps) on 4 vCPUs, summing to 33 s.", "LDA single point with band energies, 2 runs (20 atoms, 108 k-points, spin-polarised): 11 s (bands at 13 k-points) and 15 s (bands at 49 k-points) on 16 vCPUs (AMD EPYC).", "Together these used 16 vCPU-minutes."]}}